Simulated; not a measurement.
{"formula": "Co2PaOsO8", "space_group": "Cmmm", "property": "magnetic ground state among collinear orders", "method": {"name": "r²SCAN+U (U = 2.3 eV on Co)", "program": "dft", "known_error": "On oxides and halides with a U in our tests, it told rightly whether a magnet has a net moment or is an antiferromagnet in 158 of 184, missed measured ordered moments by 0.3 μB on average, and gave an order to 10 of 11 that really have none."}, "notes": ["The moments are spins alone, and a site's is that within a sphere whose radius is about 0.4 of its atom's shortest bond. That holds only a third to three quarters of a 4d or 5d ion's spin.", "A label such as O3 counts that element's sites, in the structure's order.", "The values with spin–orbit coupling rest on a further run, with no atom moved and the spins started along c. All the others leave it out.", "Few compounds of Pa have been made, so a missing competing phase is likelier than usual.", "The magnetic orders were compared without spin–orbit coupling, which is strong on Os, and can change which is lowest."], "caution": "Some of these results are doubtful; see the notes after them.", "values": {"magnetic_order": "antiferromagnetic", "kind_of_order_is_decided_in_this_method": true, "net_moment_μB_per_formula_unit": 0.0, "site_moments_μB": {"Co": [2.52, -2.52], "Os": [0.34, -0.34], "O3": [0.06, -0.06]}, "with_spin_orbit": {"sizes_of_spin_moments_μB": {"Co": 2.52, "Os": 0.32}}, "without_it_on_the_same_k_points": {"sizes_of_spin_moments_μB": {"Co": 2.53, "Os": 0.34}}, "list_of_orders": [{"order": "the ground state's order (spins opposed in none of the Co–Co pairs at 3.11 Å, all at 3.45 Å and all at 4.63 Å)", "energy_meV_per_magnetic_atom": -9.5}, {"order": "parallel spins on Co with Os opposed", "energy_meV_per_magnetic_atom": 0}, {"order": "spins opposed in none of the Co–Co pairs at 3.11 Å, none at 3.45 Å and all at 4.63 Å", "energy_meV_per_magnetic_atom": 4.8}, {"order": "spins opposed in none of the Co–Co pairs at 3.11 Å, all at 3.45 Å and none at 4.63 Å", "energy_meV_per_magnetic_atom": 6.2}, {"order": "spins opposed in all of the Co–Co pairs at 3.11 Å, all at 3.45 Å and none at 4.63 Å", "energy_meV_per_magnetic_atom": 30}]}, "structure": {"cell": {"a": 6.512, "b": 6.571, "c": 6.581}, "sites": [["Co", "4k", 0, 0, 0.2625], ["Pa", "2b", 0.5, 0, 0], ["Os", "2c", 0.5, 0, 0.5], ["O", "4g", 0.1913, 0, 0], ["O", "4h", 0.2209, 0, 0.5], ["O", "8n", 0, 0.3034, 0.2822]], "relaxed_in": "r²SCAN+U (U = 2.3 eV on Co)", "starting_structure": "a calculated one from the Alexandria database"}, "ground_state": {"method": "r²SCAN+U", "program": "dft", "energy_above_hull_meV_per_atom": 60}, "notes_on_the_results": {"notes": ["By their coarse meshes of k-points, the list's energies can be several meV off.", "Spins are parallel out to 3.13 Å, and opposed in all of the Co–Co pairs at 3.45 Å and in all at 4.63 Å.", "This is the lowest state found from 16 collinear starts. The list's distances and energies, per Co, are from rougher runs with fewer k-points, on the structure relaxed from parallel spins. With the two compared states relaxed and with the full k-points, this state lies 9.6 meV per Co below the state whose large Co spins are parallel. The list leaves out further states, from +7.8 up.", "The electrons with a U may settle in several states, and this is the lowest that a search found in this cell.", "The crystal has moments on Os, which has no U, and in our tests on such compounds so narrow a gap in r²SCAN+U was typically a seventh of HSE06's."]}}